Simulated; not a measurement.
{"formula": "CsRb3Au4", "space_group": "R-3m", "property": "refractive index and optical absorption", "method": {"name": "r²SCAN by independent particles, moved to HSE06's gap, without excitons, local fields, phonons or spin–orbit coupling", "program": "dft", "known_error": "In our tests on 54 crystals with direct gaps over 1.2 eV, it missed the refractive index measured below the gap by 3% on average, while Abbe numbers were about a quarter too high, and absorption near the edge was often only half the measured."}, "notes": ["The remaining notes are on the crystal's structure and ground state.", "In an intermetallic compound, boride, carbide or silicide of a transition metal, the gap in r²SCAN can be too wide as well as too narrow."], "caution": "Some of these results are doubtful; see the notes after them.", "structure": {"cell": {"a": 5.859, "c": 28.746}, "sites": [["Cs", "3a", 0, 0, 0], ["Rb", "3b", 0, 0, 0.5], ["Rb", "6c", 0, 0, 0.2497], ["Au", "6c", 0, 0, 0.1271], ["Au", "6c", 0, 0, 0.3775]], "relaxed_in": "r²SCAN", "starting_structure": "a calculated one from the Alexandria database"}, "values": {"refractive_index_at_long_wavelengths": 2.51, "electronic_permittivity": 6.28, "refractive_index_at_589_nm": 3.27, "birefringence_at_long_wavelengths": 0.002, "birefringence_at_589_nm": 0.002, "abbe_number": null, "onset_of_direct_absorption_at_1_per_μm_eV": 1.82, "onset_above_band_gap_eV": 1.28, "onset_of_direct_absorption_at_10_per_μm_eV": 2.17, "direct_absorption_at_589_nm_per_μm": 7.2, "efficiency_of_an_ideal_solar_cell_0.5_μm_thick_by_direct_absorption_percent": 4.3}, "ground_state": {"method": "r²SCAN", "program": "dft", "energy_above_hull_meV_per_atom": 24, "magnetic_order": "none"}, "notes_on_the_results": {"notes": ["Every transition is moved down by 0.10 eV, which makes the least direct gap 1.80 eV, as in HSE06. The band gap in HSE06 is 0.55 eV, and without phonons nothing is absorbed between the two.", "The transition across r²SCAN's least direct gap, at Γ, is allowed: its Kane energy 2|p|²/m is 12.30 eV, as a mean over polarisations. That is summed over the 3 transitions within about 0.03 eV of the lowest.", "Up to 9 eV, the mean ε₂, smoothed by 0.1 eV, has peaks of 9.8 at 3.4 eV and 2.4 at 8.0 eV.", "Light of 589 nm lies above the direct gap, so the index there is the real part of a complex one, which we haven't tested and which can change fast with the wavelength. The mean index rises by 0.0895 from 656 to 486 nm, for an Abbe number of 25.4, which doesn't count, since the crystal absorbs at or near those wavelengths.", "Sunlight (AM1.5G) offers 65.1 mA/cm² above the band gap of 0.55 eV, of which a film 500 nm thick on a mirror, with no reflection at its front, absorbs 18.8 by direct transitions. With only the radiative loss of a perfect absorber with that gap, a film's efficiency would be 4.3%. With so indirect a gap a real film also absorbs with a phonon's help, as silicon does, and could be far more efficient.", "Spin–orbit coupling, which is left out, narrows the least direct gap by 0.43 eV, and may move the onsets by as much. The absorption at 589 nm could then be much stronger. A solar cell's efficiency could be far from this one.", "The onsets share the error of HSE06's gap. In our tests on 27 semiconductors to which it gave under 1 eV, HSE06 missed the measured gap by 0.2 eV on average."]}, "run_times": {"this_property": ["HSE06 single point (8 atoms, 64 k-points): 15 s on 16 vCPUs (Intel Xeon).", "r²SCAN single point with independent-particle optics (8 atoms, 108 k-points, 105 bands, k·p interpolation between the k-points): 41 s on 4 vCPUs (Intel Xeon).", "r²SCAN single point with independent-particle optics (8 atoms, 108 k-points, 1 k-point for the optics, 17 empty bands): 20 s on 4 vCPUs (Intel Xeon).", "Together these used 8.1 vCPU-minutes."]}}